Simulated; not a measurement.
{"formula": "Sc2IrGa2", "space_group": "P4/mbm", "property": "Mössbauer parameters", "of": {"nucleus": "193Ir"}, "method": {"name": "r²SCAN", "program": "dft", "known_error": "These runs use's own PAW data, which differ from the ground state's."}, "notes": ["Spin–orbit coupling is left out, which can move the gradients at and beside Ir. In our tests it moved some heavy elements' by next to nothing, and Bi's in Bi₂Se₃ by over half."], "values": {"sites": {"Ir": {"isomer_shift_mm_per_s": 0.04, "quadrupole_splitting_mm_per_s": 5.97, "Vzz_1e21_V_per_m2": 38.7, "asymmetry": 0, "Vzz_axis": "along c"}}}, "structure": {"cell": {"a": 6.677, "c": 3.888}, "sites": [["Sc", "4g", 0.1748, 0.6748, 0], ["Ir", "2b", 0, 0, 0.5], ["Ga", "4h", 0.3688, 0.8688, 0.5]], "relaxed_in": "r²SCAN", "starting_structure": "a calculated one from the Alexandria database"}, "ground_state": {"method": "r²SCAN", "program": "dft", "energy_above_hull_meV_per_atom": 80, "magnetic_order": "none"}, "notes_on_the_results": {"notes": ["The parameters are for atoms at rest. Velocities are for the γ ray of 73 keV. The splitting has the sign of eQVzz, for the ground level's tabulated quadrupole moment Q of +751 mb (Stone, IAEA, INDC(NDS)-0833, 2021).", "By Löwdin's projections in the DFT code, Ir's d orbitals hold 8.07 electrons, and dxy + dx²−y² − (dxz + dyz)/2 − dz² is −0.17, with z along the axis of Vzz. These counts move charge from anions to cations, so they compare only between sites with like neighbours, and to about 0.03 electron. A positive imbalance makes Vzz more positive, but uneven p orbitals, which aren't counted, often outweigh it.", "The isomer shift is against Ir metal, from the density at the nucleus by a straight line that is fitted to the measured shifts of 7 sites. So few sites make the known error itself unsure, and five of them are complex ions, which we calculated in salts of our own choice."]}, "run_times": {"this_property": ["r²SCAN single point with electric field gradients (10 atoms, 2,160 k-points): 57 s on 4 vCPUs (Intel Xeon).", "r²SCAN single point with electric field gradients on a coarser k-mesh as a check (10 atoms, 1,078 k-points): 66 s on 4 vCPUs (Intel Xeon).", "r²SCAN single point (10 atoms, 504 k-points): 22 s on 4 vCPUs (Intel Xeon).", "Together these used 9.7 vCPU-minutes."]}}